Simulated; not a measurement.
{"series": "Guests making the same hops into vacancies of amorphous W₂C, in which only the guest changes", "guest": "Al", "host": "amorphous W₂C", "what": "One Al atom on a site of W, hopping into a vacancy of that site's element beside it. A real glass needn't diffuse by vacancies, which can close up, above all when it's warm.", "method": "Plane-wave PAW DFT in our DFT code, in neutral cells at the host's own lattice, with a Gaussian smearing of 0.1 eV and no vibrational terms. r²SCAN relaxed the atoms to about 0.025 eV/Å, and ran climbing-image elastic bands to 0.06, at the one k-point (¼, ¼, ¼) and without the program's default test that a top has only one unstable direction. Its energies are single points with a search for lower electronic states, on a shifted 2×2×2 mesh, with a smooth cutoff centred on 510 eV, and are extrapolated to no smearing. PBEsol and RPBE have the same structures, scaled to the host's volume in that functional, with no relaxation or search of their own, so a very low barrier can come out negative. They start from r²SCAN's state, or for a foreign guest from V to Ni afresh, with a moment on it.", "search": "The learned potential PET-MAD-S 1.6 tried 24 random vacancies, each with up to three of its nearest like atoms. 24 stayed open at both ends of a hop with a barrier, and each took its easiest such hop. r²SCAN ran 12 of them for the host's own atom, and these are among those that it confirmed. So they aren't a fair sample of all its sites, and probably favour that atom over a guest. A guest starts from that atom's band. The potential also relaxed three bowed paths for it, and r²SCAN ran the lowest that went another way, if that was about as low. Other neighbours' hops, and the vacancy's way back round the guest, weren't tried.", "definitions": "The substitution energy is that of exchanging a host atom for the guest, with both elements as reservoirs. It and the binding count from any lower state to which the host relaxed once its atom was put back (host_settled_by_eV). A vacancy's formation energy is against its own element too. The binding is positive where the guest makes the vacancy cheaper to form. The barrier is the path's top over its start. The activation over the host's own atom is the guest's barrier, less that atom's on the same hop and less the binding. An element's reference is its crystal, relaxed in each functional: face-centred cubic Al; body-centred cubic W. A rate is (kT/h) exp(−barrier/kT), with that prefactor assumed, for a guest that is already at the start. It ignores the hop back, and so is no rate of diffusion. Neighbours lie within 0.45 Å of the sum of the two covalent radii. Charges and volumes are Bader's, and are null where the program warned of unstable basins at or beside the guest, and for Be, whose charges proved erratic. Moments are Hirshfeld's, and in a host that is otherwise no magnet a small one on the cell alone may be an artefact. atoms_near lists those within 3.6 Å of the guest, by their x, y and z from it in Å. band is at the one k-point, and gives each image's distance of the guest from its start in Å, and its energy in eV. Of the other bands, an unfinished one was usually stopped as too high, so its top is no saddle, and one to no well ends under 0.05 eV below its top. band's_warnings are the program's own codes. estimated_change_at_a_relaxed_volume_eV comes from the pressures and the bulk modulus, and isn't included in any value.", "lab_check": "This sort of host hasn't been checked. In metallic glasses, changes between guests in the main method's mean activation over the host's own atom missed those in measured activation energies of diffusion by 105% of their size.", "known_errors": "Sites differ, and one guest's barriers in one host scatter by a median 60% of their mean. A missed path leaves a barrier too high. Twice as many bowed paths from another seed moved 48 barriers by a mean of 0.000 eV (0.0% of their mean size). Going from the one k-point to the mesh moved 1309 barriers of voids and vacancies by a mean of 0.05 eV (5% of their mean size), and a 3×3×3 mesh then moved 16 voids' barriers by a mean of 0.02 eV (1% of their mean size). VASP's r²SCAN, on the same structures, differed from 23 barriers by a mean of 0.005 eV (0.5% of their mean size). The test of a top's order left 13 voids' barriers unchanged, 12 of them in metallic glasses. Three more, in trial cells of nitrides, gave no comparison, as the repeat found a lower start. No larger cell was tried.", "the_host": {"cells": "3 periodic cells with no surface, chosen from four or five for a low energy and no strong Bragg peak, though so small a cell can be partly ordered or demixed. Learned potentials quenched them from the melt (NEP89, under 1 GPa, at about 200 and 800 K/ps). The learned PET-MAD-S 1.6 annealed each briefly and kept whichever of 510 or more local disturbances, swaps of unlike atoms among them, lowered it, and r²SCAN relaxed it to about zero stress. Such a glass can still settle further, and a deposited film can be more porous, less pure or crystalline.", "atoms_in_a_cell": {"C": 36, "W": 72}, "in_r²SCAN_without_spin": {"density_g_cm3": 16.52, "one_cell's_rough_bulk_modulus_GPa": 310, "states_at_the_Fermi_level_per_eV_and_atom": 0.44, "mean_Bader_charges_e": {"C": -1.6, "W": 0.8}}}, "over_the_hops": {"on_W_sites": {"substitution_energy_eV": {"count": 4, "mean": {"PBEsol": 0.04, "RPBE": -0.02}, "r²SCAN's_range": [-0.49], "r²SCAN's_standard_error": 0.2, "methods'_agreement_beyond_0.05_eV": {"on_each_member's_sign": {"agree": 4, "disagree": 0}, "on_each_pair's_order": {"agree": 6, "disagree": 0}}}, "binding_to_the_vacancy_eV": {"count": 1, "mean": {"PBEsol": -0.76, "RPBE": -0.75}, "methods'_agreement_beyond_0.05_eV": {"on_each_member's_sign": {"agree": 1, "disagree": 0}}}, "barrier_eV": {"count": 1, "mean": {"r²SCAN": 0.55, "PBEsol": 0.47, "RPBE": 0.48}, "methods'_agreement_beyond_0.05_eV": {"on_each_member's_sign": {"agree": 1, "disagree": 0}}}, "activation_over_the_host's_own_atom_eV": {"count": 1, "mean": {"PBEsol": 0.28, "RPBE": 0.25}, "methods'_agreement_beyond_0.05_eV": {"on_each_member's_sign": {"agree": 1, "disagree": 0}}}}}, "hops": [{"hop": 1, "cell": 2, "between_sites_of": "W", "no_barrier": "From both sites the guest relaxed to within 1 Å of one place, so it makes no hop between them.", "no_binding": "The guest's places with and without the vacancy are 2.7 Å apart, so the difference between two sites would count as binding.", "doubts": ["At the start, the guest lies over 1 Å from its place in the hop of the host's own atom."], "substitution_energy_eV": {"PBEsol": 0.56, "RPBE": 0.48}, "barrier_of_the_host's_own_atom_eV": {"r²SCAN": 1.32, "PBEsol": 1.24, "RPBE": 1.26}, "vacancy's_formation_energy_with_no_guest_eV": {"r²SCAN": 1.78, "PBEsol": 2.27, "RPBE": 1.76}, "in_r²SCAN": {"with_no_vacancy": {"distance_from_the_site_Å": 0.4, "neighbours": {"C": {"count": 4, "shortest_Å": 2.03, "mean_Å": 2.17}, "W": {"count": 8, "shortest_Å": 2.73, "mean_Å": 2.96}}, "charge_e": 2.29, "volume_Å³": 4.9, "moment_μB": 0.0}, "at_the_start": {"neighbours": {"C": {"count": 3, "shortest_Å": 2.13, "mean_Å": 2.22}, "W": {"count": 10, "shortest_Å": 2.87, "mean_Å": 3.07}}, "charge_e": 1.84, "volume_Å³": 7.4, "moment_μB": 0.0, "atoms_near": "C 0.50 0.92 -1.86; C 1.30 0.60 1.62; C -0.75 2.14 0.59; W -1.38 0.22 -2.51; C 0.56 -2.63 -1.16; W 0.26 -2.80 0.87; W -1.43 -2.22 -1.32; W -2.34 -1.25 1.32; W -0.18 -0.83 2.95; W -2.70 1.40 0.45; W 1.28 2.76 0.63; W -0.54 2.83 -1.39; W 2.22 -1.39 1.88; W -0.37 1.81 2.69; W 2.45 1.65 -1.73; C -2.44 1.83 -1.71; C -2.10 0.42 2.81; W 3.34 0.94 0.76"}}}, {"hop": 2, "cell": 2, "between_sites_of": "W", "barrier_eV": {"r²SCAN": 0.55, "PBEsol": 0.47, "RPBE": 0.48}, "end_over_start_eV": {"r²SCAN": -0.44, "PBEsol": -0.41, "RPBE": -0.41}, "binding_to_the_vacancy_eV": {"PBEsol": -0.76, "RPBE": -0.75}, "activation_over_the_host's_own_atom_eV": {"r²SCAN": 0.3, "PBEsol": 0.28, "RPBE": 0.25}, "barrier_of_the_host's_own_atom_eV": {"r²SCAN": 1.02, "PBEsol": 0.95, "RPBE": 0.97}, "vacancy's_formation_energy_with_no_guest_eV": {"r²SCAN": -0.14, "PBEsol": 0.26, "RPBE": -0.09}, "log10_of_the_hop's_rate_per_s": {"100 °C": {"r²SCAN": 5.5, "PBEsol": 6.5, "RPBE": 6.5, "spread": 1.0}, "400 °C": {"r²SCAN": 9.0, "PBEsol": 9.6, "RPBE": 9.6, "spread": 0.6}}, "in_r²SCAN": {"with_no_vacancy": {"distance_from_the_site_Å": 0.3, "neighbours": {"C": {"count": 2, "shortest_Å": 2.35, "mean_Å": 2.38}, "W": {"count": 10, "shortest_Å": 2.62, "mean_Å": 2.78}}, "charge_e": 1.93, "volume_Å³": 5.4, "moment_μB": 0.0}, "at_the_start": {"neighbours": {"C": {"count": 2, "shortest_Å": 2.15, "mean_Å": 2.24}, "W": {"count": 9, "shortest_Å": 2.57, "mean_Å": 2.83}}, "charge_e": 1.96, "volume_Å³": 5.7, "moment_μB": 0.0, "atoms_near": "C 2.13 0.20 0.25; C -2.04 -1.01 -0.47; C -0.22 -2.06 1.42; W 1.15 -0.55 2.23; C 0.79 -1.27 -2.13; W 1.79 0.60 -1.86; W -0.44 2.52 -1.05; W -1.15 -0.47 -2.48; W -1.04 1.75 1.93; W -2.70 0.88 -0.40; W -2.15 -1.06 1.65; W 1.81 2.35 0.66; W -1.04 -2.86 -0.38; C -0.04 3.30 1.02"}, "at_the_top": {"neighbours": {"C": {"count": 4, "shortest_Å": 2.04, "mean_Å": 2.15}, "W": {"count": 5, "shortest_Å": 2.6, "mean_Å": 2.77}}, "charge_e": 2.32, "volume_Å³": 4.7, "moment_μB": 0.0, "atoms_near": "C 0.36 -0.16 -2.01; C 1.59 1.24 0.49; C -2.20 -0.08 -0.31; C -0.66 -1.07 1.88; W -1.47 -2.14 0.08; W 0.60 0.66 2.46; W 1.31 1.70 -1.62; W -1.58 0.71 -2.27; W -2.50 -0.07 1.81; W 0.85 -2.61 1.90; W -0.51 -2.04 -2.67; W 2.26 -1.12 -2.34; W -3.05 1.82 -0.16"}, "moving_most_across_the_top": "the guest", "at_the_end": {"neighbours": {"C": {"count": 2, "shortest_Å": 2.02, "mean_Å": 2.08}, "W": {"count": 8, "shortest_Å": 2.68, "mean_Å": 2.83}}, "charge_e": null, "moment_μB": 0.0}, "jump_Å": 2.4, "neighbours_left_behind": 7, "other_atoms_that_moved_over_1_Å": [], "band": [[0.0, 0.0], [0.1, 0.05], [0.4, 0.24], [0.9, 0.6], [1.2], [1.7, 0.46], [2.1, -0.01], [2.4, -0.3], [2.4, -0.34]], "moved_with_spin": false, "rise_in_the_cell's_pressure_from_start_to_top_GPa": 0.2, "estimated_change_at_a_relaxed_volume_eV": {"barrier": 0.01}}}, {"hop": 3, "cell": 3, "between_sites_of": "W", "no_barrier": "The guest hardly rests at its start, as its path rises by under 0.05 eV, on the band or in the single points.", "no_binding": "The pair falls from its start with hardly any barrier, so that is no resting place.", "substitution_energy_eV": {"r²SCAN": -0.49, "PBEsol": -0.37, "RPBE": -0.4}, "barrier_of_the_host's_own_atom_eV": {"r²SCAN": 0.36, "PBEsol": 0.34, "RPBE": 0.36}, "vacancy's_formation_energy_with_no_guest_eV": {"r²SCAN": 1.84, "PBEsol": 2.07, "RPBE": 1.82}, "in_r²SCAN": {"with_no_vacancy": {"distance_from_the_site_Å": 0.1, "neighbours": {"C": {"count": 2, "shortest_Å": 2.09, "mean_Å": 2.11}, "W": {"count": 9, "shortest_Å": 2.52, "mean_Å": 2.91}}, "charge_e": 2.01, "volume_Å³": 5.8, "moment_μB": 0.0}, "at_the_start": {"neighbours": {"C": {"count": 2, "shortest_Å": 2.25, "mean_Å": 2.27}, "W": {"count": 6, "shortest_Å": 2.78, "mean_Å": 2.93}}, "charge_e": 1.54, "volume_Å³": 10.6, "moment_μB": 0.0, "atoms_near": "C -0.42 -0.16 -2.20; C 1.26 -1.87 0.36; W -1.61 -1.70 -1.49; W 1.90 -0.47 1.99; W 2.34 1.53 -0.10; C 1.72 1.61 1.88; W 2.61 -1.13 -1.01; W -0.44 -2.81 1.10; W -2.51 -1.17 1.51; W -1.66 1.60 -2.39; C -3.24 -0.79 -0.41; W 1.08 1.21 -2.96; C -2.11 2.60 1.06; W 0.77 3.28 -1.05; W 0.64 -1.72 -3.07"}}}, {"hop": 4, "cell": 3, "between_sites_of": "W", "no_barrier": "The guest hardly rests at its start, as its path rises by under 0.05 eV, on the band or in the single points.", "no_binding": "The pair falls from its start with hardly any barrier, so that is no resting place.", "substitution_energy_eV": {"r²SCAN": 0.05, "PBEsol": 0.18, "RPBE": 0.11}, "barrier_of_the_host's_own_atom_eV": {"PBEsol": 0.6, "RPBE": 0.65}, "vacancy's_formation_energy_with_no_guest_eV": {"r²SCAN": 0.94, "PBEsol": 1.28, "RPBE": 0.91}, "in_r²SCAN": {"with_no_vacancy": {"distance_from_the_site_Å": 0.3, "neighbours": {"C": {"count": 3, "shortest_Å": 2.1, "mean_Å": 2.23}, "W": {"count": 9, "shortest_Å": 2.64, "mean_Å": 2.85}}, "charge_e": null, "moment_μB": 0.0}, "at_the_start": {"neighbours": {"C": {"count": 3, "shortest_Å": 2.05, "mean_Å": 2.15}, "W": {"count": 9, "shortest_Å": 2.62, "mean_Å": 2.96}}, "charge_e": 2.15, "volume_Å³": 5.5, "moment_μB": 0.0, "atoms_near": "C -1.00 -1.06 1.44; C 0.56 1.74 -1.01; C 2.20 -0.63 0.25; W -0.81 -2.48 -0.13; W 0.09 2.58 0.86; W -1.77 -0.78 -2.20; W 2.55 1.47 -0.17; W -0.59 0.38 2.90; W 0.92 0.65 -2.76; W 2.06 -0.01 2.22; C -2.74 0.76 -1.26; W 1.74 -2.60 0.63; W -1.34 2.15 -2.07; W 0.19 -2.28 2.69; W 2.88 -1.34 -1.60"}}}], "run_times": ["r²SCAN relaxations and elastic bands in our DFT code, for a hop into a vacancy, 8 runs (107 atoms): 20 to 54 s each on one H200.", "searches for lower electronic states, and single points in r²SCAN, PBEsol and RPBE, in our DFT code, 15 runs (107 to 108 atoms): 27 to 97 s each on one H200.", "a search for paths on the learned potential PET-MAD-S 1.6, 4 runs (107 atoms): 100 to 753 s each on 4 vCPUs (AMD EPYC).", "r²SCAN relaxations in our DFT code, of a guest on the host's site, 4 runs (108 atoms): 150 to 182 s each on 8 vCPUs (AMD EPYC).", "r²SCAN relaxation of an element's crystal in our DFT code, 2 runs (1 atoms): 6 to 9 s each on 8 vCPUs (AMD EPYC).", "PBEsol relaxation of an element's crystal in our DFT code, 2 runs (1 atoms): 5 to 7 s each on 8 vCPUs (AMD EPYC).", "RPBE relaxation of an element's crystal in our DFT code, 2 runs (1 atoms): 6 to 8 s each on 8 vCPUs (AMD EPYC)."]}